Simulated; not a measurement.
{"formula": "Li2Sn3(P2O7)2", "space_group": "P-1", "property": "electric field gradients and quadrupole couplings", "method": {"name": "r²SCAN", "program": "dft", "known_error": "In our tests on 74 crystals, 83 quadrupole couplings of various elements lay typically 10% from the measured ones, and within 25% four times in five, though small ones can be far off."}, "notes": ["The gradients are for atoms at rest. Vzz is the tensor's principal value of largest size. A coupling is the size of eQVzz/h, for the isotope's tabulated quadrupole moment Q (Stone, IAEA, INDC(NDS)-0833, 2021). A site's number counts its element's sites in the structure's order.", "Spin–orbit coupling is left out, which can move the gradients at and beside Sn. In our tests it moved some heavy elements' by next to nothing, and Bi's in Bi₂Se₃ by over half.", "The remaining notes are on the crystal's structure and ground state.", "The gap in r²SCAN is typically 20 to 30% too narrow, by our tests."], "caution": "Some of these results are doubtful; see the notes after them.", "values": {"sites": {"Li": {"Vzz_1e21_V_per_m2": 0.13, "asymmetry": 0.92, "Vzz_axis": "at 56° to its shortest bond (to O)", "isotope": "7Li", "quadrupole_coupling_size_MHz": 0.126, "highest_NQR_line_MHz": 0.071}, "Sn1": {"Vzz_1e21_V_per_m2": -8.44, "asymmetry": 0.4}, "Sn2": {"Vzz_1e21_V_per_m2": -22.3, "asymmetry": 0.42}, "P1": {"Vzz_1e21_V_per_m2": 6.9, "asymmetry": 0.36}, "P2": {"Vzz_1e21_V_per_m2": 5.27, "asymmetry": 0.38}, "O1": {"Vzz_1e21_V_per_m2": 8.93, "asymmetry": 0.38, "isotope": "17O", "quadrupole_coupling_size_MHz": 5.53, "highest_NQR_line_MHz": 1.61}, "O2": {"Vzz_1e21_V_per_m2": 8.6, "asymmetry": 0.39, "isotope": "17O", "quadrupole_coupling_size_MHz": 5.33, "highest_NQR_line_MHz": 1.55}, "O3": {"Vzz_1e21_V_per_m2": 13.5, "asymmetry": 0.39, "isotope": "17O", "quadrupole_coupling_size_MHz": 8.34, "highest_NQR_line_MHz": 2.43}, "O4": {"Vzz_1e21_V_per_m2": 8.58, "asymmetry": 0.22, "isotope": "17O", "quadrupole_coupling_size_MHz": 5.31, "highest_NQR_line_MHz": 1.58}, "O5": {"Vzz_1e21_V_per_m2": 10.2, "asymmetry": 0.22, "isotope": "17O", "quadrupole_coupling_size_MHz": 6.3, "highest_NQR_line_MHz": 1.87}, "O6": {"Vzz_1e21_V_per_m2": 9.62, "asymmetry": 0.58, "isotope": "17O", "quadrupole_coupling_size_MHz": 5.95, "highest_NQR_line_MHz": 1.69}, "O7": {"Vzz_1e21_V_per_m2": 9.0, "asymmetry": 0.45, "isotope": "17O", "quadrupole_coupling_size_MHz": 5.57, "highest_NQR_line_MHz": 1.61}}}, "structure": {"cell": {"a": 6.265, "b": 7.417, "c": 8.149, "alpha": 104.9, "beta": 99.44, "gamma": 112.54}, "sites": [["Li", "2i", 0.2789, 0.9551, 0.6982], ["Sn", "1a", 0, 0, 0], ["Sn", "2i", 0.3329, 0.539, 0.2979], ["P", "2i", 0.0747, 0.2508, 0.6713], ["P", "2i", 0.3476, 0.6889, 0.9378], ["O", "2i", 0.055, 0.0737, 0.7373], ["O", "2i", 0.1591, 0.7831, 0.448], ["O", "2i", 0.1457, 0.4488, 0.8527], ["O", "2i", 0.2431, 0.8201, 0.8739], ["O", "2i", 0.2853, 0.3125, 0.5911], ["O", "2i", 0.3979, 0.7409, 0.1394], ["O", "2i", 0.429, 0.3005, 0.12]], "relaxed_in": "r²SCAN", "starting_structure": "a calculated one from the Materials Project"}, "ground_state": {"method": "r²SCAN", "program": "dft", "energy_above_hull_meV_per_atom": 63, "magnetic_order": "none"}, "notes_on_the_results": {"notes": ["Where the asymmetry is near 1, Vzz's sign and axis say little.", "The remaining notes are on the crystal's structure and ground state.", "Another structure of this formula, one from the Materials Project in space group P-1 too but with its atoms arranged differently, lies 21 meV per atom below the crystal."]}, "run_times": {"this_property": ["r²SCAN single point with electric field gradients (23 atoms, 120 k-points): 16 s on 16 vCPUs (Intel Xeon)."]}}